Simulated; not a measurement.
{"material": "anatase TiO₂ with 5 Sn for Ti in 8 formula units, with its cations in a quasi-random order, stress-free", "wanted": "its permittivity, soft modes and gap, as a capacitor's dielectric", "series": ["anatase TiO₂ with 5 M for Ti in 8 formula units, with its cations in a quasi-random order, stress-free: M changes", "anatase TiO₂ with n times 1 Sn for Ti, with its cations in a quasi-random order, stress-free: the share changes"], "method": "Plane-wave PAW DFT in VASP 6.6.1 (a patched build, r10), at 0 K and without spin, in a neutral periodic cell, Ti₃Sn₅O₁₆. It has a cutoff of 600 eV, mostly the GW potentials, a correction for Pulay stress, and 8 k-points, moved a quarter of a step off Γ. Its cations' order is the one in that cell whose pair correlations are nearest to a random alloy's. The learned potential PET-MAD searched for distortions from 34 shaken starts, and PBEsol relaxed its lowest minimum. Each functional relaxed the atoms and the lattice itself, and went on downhill wherever a vibration at Γ was unstable, alone or with a strain, whose stiffness was taken from the learned potential. So only distortions with this cell's period were tried. Force constants are by central differences: along all 69 directions in PBEsol, and along the soft and polar ones (15 in r²SCAN+rVV10 and 14 in the LDA) in the others, with PBEsol's between the rest. Optical permittivities and Born charges are by perturbation theory, which VASP doesn't have for meta-GGAs. So each permittivity that is labelled r²SCAN+rVV10 has that functional's structure and forces, but PBEsol's optical part and Born charges on that structure. For fields of 1 MV/cm, the atoms are relaxed at fixed strain under the field's forces on their zero-field Born charges, with the symmetry that the field leaves. Gaps are on a finer mesh through Γ. A hybrid's is for the r²SCAN+rVV10 structure, as PBEsol's gap there plus the hybrid's change from it on a coarse mesh. The dielectric-dependent hybrid is PBE0 with its share of exact exchange set to 1 over PBEsol's mean optical permittivity there.", "definitions": "Permittivities are relative and at fixed strain, for one domain with classical ions at 0 K, and have no part from moving walls, hopping defects or carriers. a, b and c are the conventional axes of the ideal anatase structure, as this cell deforms them. Where it shears them, values along a, b and c are along the three perpendicular directions that lie nearest to them. A mean is a third of the trace. A numerical range is for every force constant being 0.1 eV/Å² stiffer or softer, and a permittivity is given as over a value where a direction that carries a dipole is too flat to resolve. The permittivity between two fields is the change in electric displacement over the change in field, each applied to the relaxed cell. An axis's soft mode is the lowest transverse vibration that gives at least a tenth of the ions' permittivity along it, or else the one that gives most. Where several give about a tenth, a slight change in the forces can change which that is. A negative frequency is an imaginary one. A polar distortion is one that allows a polarisation which the ions on their ideal sites wouldn't, and may be only a dopant's off-centring. Shifts are from the nearest ideal sites, less the anions' mean shift. Their polarisation has no part from the electrons, and includes that of the atoms that move around a dopant or vacancy, which isn't ferroelectricity. Space groups hold within 0.012 Å, and coordinations are Hoppe's effective ones. A cell's framework is the bonds of the cations on Ti's sites, up to 1.3 times each one's mean length. The cell counts as its phase while it keeps most of the ideal framework's bonds, gains few others, and keeps roughly its shape, so it may be tilted, distorted, or rebuilt around a dopant.", "known_errors": ["Against measurements, where the first method is judged by marks that were set beforehand. In these checks alone, a cell with any polar distortion counts as having a 1/ε of 0, since none of the measured crystals is ferroelectric.", "1/ε of rutile, anatase, SnO₂ and GeO₂ at room temperature, in r²SCAN+rVV10, PBEsol and the LDA: 7 values are off by a mean 27%, 31% and 21%, or with signs −23%, −31% and −19% (mark 20%). That misses.", "1/ε of rutile, titanates and BaZrO₃ under 50 K, in r²SCAN+rVV10, PBEsol and the LDA: 6 values are off by a mean 32%, 49% and 31%, or with signs −27%, −49% and −2.7% (mark 20%). That misses.", "1/ε between undoped oxides or their axes, in r²SCAN+rVV10, PBEsol and the LDA: 20 changes are off by 23%, 24% and 26% of their mean size (mark 50%); the sign is right in 20, 20 and 20 of 20 (mark 80%). That passes. Scored again afterwards, with each polar cell's own permittivity: 20 changes are off by 24%, 26% and 26% of their mean size; the sign is right in 20, 19 and 20 of 20.", "1/ε with doping or alloying, in rutile, perovskites and MgO, where Al in rutile has only a sign, in r²SCAN+rVV10, PBEsol and the LDA: 7 changes are off by 132%, 122% and 136% of their mean size (mark 50%); the sign is right in 8, 5 and 7 of 10 (mark 80%). That misses. Scored again afterwards, with each polar cell's own permittivity: 7 changes are off by 62%, 72% and 63% of their mean size; the sign is right in 8, 6 and 7 of 10.", "SrTiO₃'s permittivity between ±1 MV/cm at room temperature, from a fit that is probably extrapolated, and which of two directions in rutile a field lowers more, in r²SCAN+rVV10, PBEsol and the LDA: 1 value is off by 39%, 54% and 17%, or with signs 39%, 54% and 17% (mark 30%); the sign is right in 1, 1 and 1 of 1 (mark 100%). That misses.", "Undoped oxides' soft modes at room temperature, in r²SCAN+rVV10, PBEsol and the LDA: 11 values are off by a mean 17%, 27% and 15%, or with signs −14%, −27% and −9% (mark 15%). That misses.", "Undoped oxides' lattice constants at room temperature, in r²SCAN+rVV10, PBEsol and the LDA: 12 values are off by a mean 0.2%, 0.3% and 1.2%, or with signs −0.2%, −0.3% and −1.2% (mark 0.5%). That passes.", "Undoped oxides' optical permittivity, which for the first method is PBEsol's on its structure, in r²SCAN+rVV10, PBEsol and the LDA: 7 values are off by a mean 15%, 16% and 15%, or with signs 15%, 16% and 15% (mark 10%). That misses.", "Undoped oxides' gaps, mostly optical ones, in HSE06, the dielectric-dependent hybrid, r²SCAN+rVV10, PBEsol and the LDA: 18 values are off by a mean 8%, 6%, 29%, 42% and 40%, or with signs −2.6%, 3.0%, −29%, −42% and −40% (mark 10%); 11 changes are off by 38%, 20%, 38%, 48% and 43% of their mean size (mark 50%); the sign is right in 10, 11, 10, 9 and 10 of 11 (mark 80%). That passes.", "A ferroelectric cell's permittivity is that of one frozen domain. So a dopant or strain that makes it more polar can lower it here, and yet raise it at room temperature, by bringing the Curie point nearer. No such permittivity has a check against measurements.", "A finer k-mesh moved a soft mode's force constant by up to 0.1 eV/Å² in rutile, anatase and SrTiO₃, which is about 3% of a permittivity of 100, and 30% of one of 1,000. Equivalent axes can differ by as much. Four cases were repeated whole on finer meshes, which moved their gaps by under 1%.", "In the first 63 repeats in Quantum ESPRESSO, with other potentials, PBEsol's 1/ε differed by a median 3%. Soft crystals differed more: KTaO₃'s permittivity was about 330 here and 2,500 there, and BaO's 109 and 75.", "A doped cell is one arrangement, and not an average over them. So the arrangement, and the cell's shape, can decide the sign of a change, and of a trend with the share.", "The learned potential slightly favours polar forms. Of the first 135 cells that were searched again from another seed, two ended lower, by 1 and 4 meV per formula unit. "], "static_permittivity_along_a_b_c": {"r²SCAN+rVV10": [15.9, 15.9, 13.0], "PBEsol": [16.8, 16.8, 13.1], "LDA": [15.5, 15.5, 12.5]}, "mean_static_permittivity": {"r²SCAN+rVV10": 14.9, "PBEsol": 15.6, "LDA": 14.5}, "principal_static_permittivities": {"r²SCAN+rVV10": [11.9, 15.5, 17.5], "PBEsol": [12.1, 16.3, 18.3], "LDA": [11.6, 15.1, 16.7]}, "optical_permittivity_along_a_b_c": {"PBEsol on the r²SCAN+rVV10 structure": [4.8, 4.8, 4.82], "PBEsol": [4.81, 4.81, 4.85], "LDA": [4.76, 4.76, 4.79]}, "along b (the most polarisable axis in PBEsol)": {"static_permittivity's_numerical_range": {"r²SCAN+rVV10": [15.8, 16.0], "PBEsol": [16.7, 16.9], "LDA": [15.4, 15.6]}, "permittivity_between_fields_of_±1_MV_per_cm": {"r²SCAN+rVV10": 16.0, "PBEsol": 16.8, "LDA": 15.5}, "polarisation_gained_in_each_field_uC_per_cm2": {"r²SCAN+rVV10": [1.33, 1.32], "PBEsol": [1.4, 1.4], "LDA": [1.28, 1.28]}, "energy_stored_in_each_field_J_per_cm3": {"r²SCAN+rVV10": [0.67, 0.66], "PBEsol": [0.7, 0.7], "LDA": [0.64, 0.64]}}, "soft_mode_along_a_b_c_per_cm": {"r²SCAN+rVV10": [267, 267, 312], "PBEsol": [253, 253, 299], "LDA": [258, 258, 315]}, "its_share_of_the_ions'_permittivity": {"r²SCAN+rVV10": [0.18, 0.18, 0.2], "PBEsol": [0.19, 0.19, 0.14], "LDA": [0.2, 0.2, 0.16]}, "the_cell's_lowest_and_highest_optical_vibration_per_cm": {"PBEsol": [52, 775]}, "gap_eV": {"r²SCAN+rVV10": 3.38, "PBEsol": 2.93, "LDA": 2.97, "HSE06": 4.65, "dielectric-dependent hybrid": 4.98}, "dielectric-dependent_hybrid's_share_of_exact_exchange": 0.208, "space_group": {"r²SCAN+rVV10": "P2, barely polar", "PBEsol": "P2, barely polar", "LDA": "P2, barely polar"}, "a_b_c_A": {"r²SCAN+rVV10": [3.895, 3.895, 10.099], "PBEsol": [3.9, 3.9, 10.181], "LDA": [3.865, 3.865, 10.114]}, "angles_deg": {"r²SCAN+rVV10": [90.1, 90.1, 90.0], "PBEsol": [90.1, 90.1, 90.0], "LDA": [90.2, 90.2, 90.0]}, "volume_per_formula_unit_A3": {"r²SCAN+rVV10": 38.3, "PBEsol": 38.7, "LDA": 37.78}, "mean_polar_shift_of_Ti_along_a_b_c_A": {"r²SCAN+rVV10": [0.003, -0.003, 0.0], "PBEsol": [0.003, -0.003, 0.0], "LDA": [0.004, -0.004, 0.0]}, "polarisation_of_the_ions'_shifts_by_formal_charges_uC_per_cm2": {"r²SCAN+rVV10": 0.1, "PBEsol": 0.1, "LDA": 0.1}, "what_explains_them_in_r²SCAN+rVV10": {"by_element": {"Ti": {"mean_bond_A": 1.962, "shortest_bond_A": 1.914, "coordination": 5.9, "largest_shift_A": 0.07, "mean_PBEsol_born_charge_along_a_b_c_e": [5.29, 5.29, 4.92]}, "Sn": {"mean_bond_A": 2.05, "shortest_bond_A": 2.007, "coordination": 6.0, "largest_shift_A": 0.04, "mean_PBEsol_born_charge_along_a_b_c_e": [4.53, 4.53, 4.34]}, "O": {"largest_shift_A": 0.13, "mean_PBEsol_born_charge_along_a_b_c_e": [-2.41, -2.41, -2.28]}}, "framework's_bonds": {"ideal": 48, "lost": 0, "new": 0}, "valence_edge": {"over_the_mean_potential_at_the_oxygen_cores_eV": 122.16, "elements'_shares": {"O": 0.96}}, "conduction_edge": {"over_the_mean_potential_at_the_oxygen_cores_eV": 125.55, "elements'_shares": {"Ti": 0.79, "O": 0.1, "Sn": 0.1}}}, "changes": {"from": "anatase TiO₂, stress-free", "1000 over the mean static permittivity": {"r²SCAN+rVV10": 45.9, "PBEsol": 45.0, "LDA": 46.6, "methods_agree_on_the_sign": "yes"}, "the permittivity between fields of ±1 MV/cm along the most polarisable axis": {"r²SCAN+rVV10": -41.3, "PBEsol": -45.8, "LDA": -37.6, "methods_agree_on_the_sign": "yes"}, "the gap, in eV": {"r²SCAN+rVV10": 0.83, "PBEsol": 0.79, "LDA": 0.86, "HSE06": 0.96, "dielectric-dependent hybrid": 1.48, "methods_agree_on_the_sign": "yes"}}, "r²SCAN+rVV10_structure": {"cell_A": [[3.894, 3.894, -0.007], [3.896, -3.896, 0.0], [0.01, 0.01, -10.099]], "fractional_positions": {"Ti": "0.0054 0.5060 0.5048; 0.2500 0.7402 0.7500; 0.4946 0.5060 0.9952", "Sn": "0.5001 0.0007 0.5035; 0.2500 0.2533 0.2500; 0.9999 0.0007 0.9965; 0.7500 0.2492 0.7500; 0.7500 0.7446 0.2500", "O": "0.0003 0.4996 0.3045; 0.0087 0.5049 0.7029; 0.0065 0.9899 0.7931; 0.4988 0.9980 0.2994; 0.2555 0.2603 0.0418; 0.2445 0.2603 0.4582; 0.4935 0.9899 0.7069; 0.0012 0.9980 0.2006; 0.2442 0.7435 0.5510; 0.2558 0.7435 0.9490; 0.4913 0.5049 0.7971; 0.7564 0.2593 0.5472; 0.7404 0.7442 0.0418; 0.7596 0.7442 0.4582; 0.7436 0.2593 0.9528; 0.4997 0.4996 0.1955"}}, "run_times": ["a search with the learned potential PET-MAD (24 atoms): 54 s on 16 vCPUs (Intel Xeon).", "PBEsol relaxation in VASP, 2 runs (24 atoms): 128 to 146 s each on 16 vCPUs (AMD EPYC, Intel Xeon).", "PBEsol forces on displaced atoms in VASP, 3 runs (24 atoms): 1,477 to 1,885 s each on 16 vCPUs (AMD EPYC).", "r²SCAN+rVV10 relaxation in VASP (24 atoms): 839 s on 16 vCPUs (AMD EPYC).", "PBEsol permittivity and Born charges by perturbation theory in VASP, 2 runs (24 atoms): 872 to 942 s each on 16 vCPUs (AMD EPYC, Intel Xeon).", "r²SCAN+rVV10 forces on displaced atoms in VASP, 4 runs (24 atoms): 471 to 2,230 s each on 16 vCPUs (AMD EPYC, Intel Xeon).", "r²SCAN+rVV10 relaxation under constant forces in VASP, 2 runs (24 atoms): 944 to 959 s each on 16 vCPUs (AMD EPYC).", "r²SCAN+rVV10 levels on a fine mesh in VASP (24 atoms): 448 s on 16 vCPUs (AMD EPYC).", "PBEsol relaxation under constant forces in VASP, 2 runs (24 atoms): 155 to 182 s each on 16 vCPUs (AMD EPYC).", "PBEsol levels on a fine mesh in VASP, 2 runs (24 atoms): 205 to 345 s each on 16 vCPUs (AMD EPYC, Intel Xeon).", "LDA relaxation in VASP (24 atoms): 203 s on 16 vCPUs (Intel Xeon).", "LDA forces on displaced atoms in VASP, 2 runs (24 atoms): 88 to 865 s each on 16 vCPUs (AMD EPYC, Intel Xeon).", "LDA permittivity and Born charges by perturbation theory in VASP (24 atoms): 983 s on 16 vCPUs (AMD EPYC).", "LDA relaxation under constant forces in VASP, 2 runs (24 atoms): 148 to 233 s each on 16 vCPUs (AMD EPYC).", "LDA levels on a fine mesh in VASP (24 atoms): 279 s on 16 vCPUs (AMD EPYC).", "HSE06 single point in VASP (24 atoms): 926 s on 32 vCPUs (AMD EPYC).", "dielectric-dependent hybrid single point in VASP (24 atoms): 752 s on 32 vCPUs (AMD EPYC)."]}